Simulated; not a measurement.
{"formula": "Cr2FeRh9", "space_group": "P4/mmm", "property": "orbital make-up of the electronic states", "method": {"name": "r²SCAN, with Löwdin's projections of the states", "program": "our DFT code", "known_error": "In our tests on 61 crystals, our DFT code and VASP agreed within 0.05 eV on a centre and 1 point on a share nine times in ten, but another choice of orbitals often changes a share by 10 to 60% of itself, and typically moves a centre by 0.1 eV, or by 0.3 for an early metal's d and 0.7 for a metal's p."}, "notes": ["Our DFT code projects the states on free atoms' orbitals, made orthogonal by Löwdin's method, and our own script averages over energy, so counts and shares are approximate.", "A shell's centre is the mean energy of the middle 80% of its filled states, over all its element's atoms, and its marks are the means around their 10% and 90% points. Its count includes its share of the bonds, so a formally empty shell has one too.", "Energies are from the Fermi level, and states are counted down to −12 eV, or −17 for Cr 3d. A shell may have gaps between its marks, so its centre is a mean and needn't be a level. Weight in a distant band can pull a mark far out, and the centre too.", "Densities of states are of both spins, and are converged to about 5%, except beside narrow peaks and in dips. Those at the Fermi level are averaged over about 0.1 eV, so beside a steep edge they take in its tail.", "The rest of the states lies in shells that aren't named, such as most elements' outer s, or in no orbital, as between the atoms. Most metals' empty p shells aren't projected on, so their neighbours' counts and shares take in part of that weight.", "The remaining notes are on the crystal's structure and ground state.", "r²SCAN puts the magnetic metals Cr, Fe and Co too low in energy beside many of their compounds, so one that has been made can seem unstable, most of all where that element is among its competing phases.", "r²SCAN can give a metal moments that are too large, or that the real one lacks, and can choose the wrong order."], "structure": {"cell": {"a": 3.782, "c": 11.356}, "sites": [["Cr", "2g", 0, 0, 0.3339], ["Fe", "1a", 0, 0, 0], ["Rh", "1c", 0.5, 0.5, 0], ["Rh", "2e", 0, 0.5, 0.5], ["Rh", "2h", 0.5, 0.5, 0.3331], ["Rh", "4i", 0, 0.5, 0.1663]], "relaxed_in": "r²SCAN", "starting_structure": "a calculated one from the Alexandria database"}, "values": {"filled_shells": {"Cr 3d": {"electrons_per_atom": 4.8, "centre_eV": -2.3, "lower_mark_eV": -4.9, "upper_mark_eV": -0.5}, "Fe 3d": {"electrons_per_atom": 6.4, "centre_eV": -3.54, "lower_mark_eV": -5.4, "upper_mark_eV": -1.0}, "Rh 4d": {"electrons_per_atom": 8.2, "centre_eV": -3.02, "lower_mark_eV": -5.3, "upper_mark_eV": -0.8}}, "states_at_the_fermi_level_per_eV_per_atom": 0.85, "mean_states_per_eV_per_atom_in_ranges_from_the_fermi_level": {"−1.5 to 0 eV": 1.28, "−0.3 to 0 eV": 0.87, "0 to 0.3 eV": 0.91, "0 to 1.5 eV": 0.96}, "shares_at_the_fermi_level_percent": {"Rh 4d": 69, "Cr 3d": 17, "Fe 3d": 4, "the rest": 10}, "states_at_the_fermi_level_per_eV_per_atom_of_its_element": {"Cr 3d": 0.88, "Fe 3d": 0.41, "Rh 4d": 0.78}}, "ground_state": {"method": "r²SCAN", "program": "our DFT code", "energy_above_hull_meV_per_atom": 8, "magnetic_order": "ferrimagnetic"}, "notes_on_the_results": {"notes": ["Within 1.5 eV of the Fermi level the density of states, per eV and atom and averaged over about 0.1 eV, is highest (1.71) at −1.10 eV. Within 1.5 eV of the Fermi level it is lowest (0.67) at +1.25 eV."]}, "run_times": {"this_property": ["Our DFT code, r²SCAN single point with density of states (12 atoms, 243 k-points, 1,734-point k-mesh for the density of states, spin-polarised): 53 s on 16 vCPUs (AMD EPYC)."]}}